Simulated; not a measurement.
{"formula": "Co3Pd", "space_group": "P-6m2", "property": "magnetic ground state among collinear orders", "method": {"name": "r²SCAN", "program": "dft", "known_error": "On metals of V to Ni other than oxides and halides in our tests, it told rightly whether a magnet has a net moment or is an antiferromagnet in 82 of 96, made strong magnets' net moments 14% too large on average, and gave moments to 13 of 22 that have no magnetic order. Its competing phases and elements may have used any of our builds. Put on one zero, their energies agreed within 0.13 meV per atom in nine of ten, but about one magnetic run in fifty ended in another state."}, "notes": ["The moments are spins alone, and a site's is that within a sphere whose radius is about 0.4 of its atom's shortest bond.", "A label such as Co1 counts that element's sites, in the structure's order.", "Moments that are too large can reverse the polarisation's sign, as they do in iron.", "r²SCAN puts the magnetic metals Cr, Fe and Co too low in energy beside many of their compounds, so one that has been made can seem unstable, most of all where that element is among its competing phases.", "In our tests r²SCAN made most magnetic metals' net moments too large, a few by over half. A weak moment can be several times too large, and even a large one may not be real."], "caution": "Some of these results are doubtful; see the notes after them.", "structure": {"cell": {"a": 2.592, "c": 8.221}, "sites": [["Co", "1a", 0, 0, 0], ["Co", "2h", "1/3", "2/3", 0.2344], ["Pd", "1b", 0, 0, 0.5]], "relaxed_in": "r²SCAN", "starting_structure": "a guess, made by putting other elements into another crystal's structure, and relaxing or resizing it with learned potentials"}, "values": {"magnetic_order": "ferromagnetic", "kind_of_order_is_decided_in_this_method": true, "net_moment_μB_per_formula_unit": 5.87, "magnetisation_T": 1.43, "site_moments_μB": {"Co1": 1.98, "Co2": 2.02, "Pd": 0.31}, "spin_polarisation_at_fermi_level_percent": -69, "list_of_orders": [{"order": "parallel spins", "energy_meV_per_magnetic_atom": 0}, {"order": "spins opposed in none of the Co1–Co2 pairs at 2.44 Å, none at 3.56 Å and all of the Co2–Co2 pairs at 4.37 Å", "energy_meV_per_magnetic_atom": 56}, {"order": "spins opposed in half of the Co1–Co2 pairs at 2.44 Å, half at 3.56 Å and all of the Co2–Co2 pairs at 4.37 Å", "energy_meV_per_magnetic_atom": 190}, {"order": "spins opposed in all of the Co1–Co2 pairs at 2.44 Å, all at 3.56 Å and none of the Co2–Co2 pairs at 4.37 Å", "energy_meV_per_magnetic_atom": 314}]}, "ground_state": {"method": "r²SCAN", "program": "dft", "energy_above_hull_meV_per_atom": 91}, "notes_on_the_results": {"notes": ["By their coarse meshes of k-points, the list's energies can be several meV off.", "The polarisation is averaged over about 0.1 eV, and is negative since it favours the minority spin.", "Another structure of this formula, one built by analogy with a form of Co₃Pt, in space group P6_3/mmc, lies 67 meV per atom below the crystal.", "This is the lowest state found from 11 collinear starts. The list's distances and energies, per Co, are from rougher runs with fewer k-points, on the structure relaxed from parallel spins. With the two compared states relaxed and with the full k-points, the best other state lies 54 meV per Co higher. The list leaves out further states, from +272 up."]}}